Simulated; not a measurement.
{"formula": "NiSnO3", "space_group": "R-3", "property": "lattice thermal conductivity", "of": {"temperature_K": 300}, "method": {"name": "the phonons' Boltzmann equation with three-phonon, four-phonon and isotope scattering but none by spins, and wave-like tunnelling between branches, on forces from r²SCAN+U", "program": "The DFT code, phono3py 4.13 and FourPhonon 1.3, with our own scripts for the force constants", "known_error": "In our test of r²SCAN near 300 K on 44 crystals that are bonded in three dimensions, it lay typically 13% above single crystals' measured values and 50% above polycrystals', and one in ten was off by a factor of 2. None of those was a metal or a magnet, or held hydrogen."}, "notes": ["The conductivity is a mean over directions, for the perfect lattice as it is at 0 K, whether or not that survives to this temperature.", "The force constants were fitted to the forces in 70 randomly displaced supercells, with Born charges found by perturbation theory with PBEsol+U, on the crystal as relaxed in that, with a U of 6.2 eV on Ni.", "The forces are those of the antiferromagnetic state that was calculated, at 0 K. Heat that the spins carry is left out, and so is their scattering of phonons. That scattering would lower the lattice's part, above all where the spins are disordered. In our test at 300 K, MnF₂, MnO and MnTe, and NiO and Fe₂O₃ with a U, came out at 0.7 to 1.4 times their measured conductivities, but Cr₂O₃ at 3.4 times.", "The strongest bonds set the cubic forces' share, which says little of a loosely held atom.", "The carriers' medians are weighted by the heat that each mode carries, and that of the free path needn't be the product of the other two. These medians follow whichever modes still carry the heat, so more scattering can raise them.", "Branches are counted from the lowest at each wavevector.", "The phonons' mesh has 1,089 wavevectors, and a listed mode's share of the heat is that of all its equivalent wavevectors together. The modes nearest Γ also stand for the longer waves that the mesh misses, so their shares, and those of the lowest frequencies, depend on the mesh.", "Tunnelling between branches is in the conductivity, and is left out of the shares of the heat and of the medians.", "The crystal is taken as perfectly ordered, and any mixing of its elements on one kind of site, as in a solid solution, would usually lower the conductivity, and greatly if their masses differ widely.", "The heat capacity and the diffusivity too are the vibrations' alone.", "Wavevectors q are in the reciprocal axes of the conventional cell.", "The values leave out spin–orbit coupling.", "The remaining notes are on the crystal's structure and ground state.", "In our tests on oxides of divalent Mn or Ni, the gap in r²SCAN with a U was mostly too narrow, by up to 1.8 eV.", "r²SCAN+U can choose the wrong magnetic order, or give one to a crystal that really has none."], "caution": "The crystal's structure or ground state is in some doubt; see the notes after the results.", "structure": {"cell": {"a": 5.257, "c": 13.988}, "sites": [["Ni", "6c", 0, 0, 0.147], ["Sn", "6c", 0, 0, 0.3536], ["O", "18f", 0.0026, 0.3015, 0.251]], "relaxed_in": "r²SCAN+U (U = 2.4 eV on Ni)", "starting_structure": "a calculated one from the Materials Project"}, "values": {"conductivity_W_per_m_K": 14, "conductivity_by_axis_W_per_m_K": {"a": 14, "b": 14, "c": 15}, "isotopically_pure_conductivity_W_per_m_K": 14, "conductivity_in_100_nm_grains_W_per_m_K": 6.8, "conductivity_by_axis_within_one_100_nm_grain_W_per_m_K": {"a": 6.9, "b": 6.9, "c": 6.6}, "frequency_below_which_heat_is_carried_in_100_nm_grains_cm-1": {"50%": 94, "90%": 229}, "percent_of_heat_by_the_lowest_three_branches_in_100_nm_grains": 72, "lattice_thermal_diffusivity_mm2_per_s": 4.9, "isochoric_heat_capacity_MJ_per_m3_K": 2.84, "heat_carriers": {"median_free_path_nm": 110, "median_speed_km_per_s": 3.4, "median_lifetime_ps": 24, "percent_of_heat_capacity_that_carries_half_the_heat": 0.51}, "frequency_below_which_heat_is_carried_cm-1": {"50%": 65, "90%": 183}, "percent_of_heat_by_frequency_cm-1": {"0 to 25": 8, "25 to 50": 34, "50 to 75": 17, "75 to 100": 17, "100 to 125": 9, "125 to 150": 2, "150 to 175": 2, "175 to 200": 2, "200 to 225": 3, "225 to 250": 2, "over 250": 4}, "percent_of_heat_by_branch": {"1": 17, "2": 41, "3": 27, "4": 2, "5": 1, "6": 1, "7 to 30": 10}, "modes_that_carry_the_most_heat": [{"branch": 3, "at": "q = (1/11, 0, 0)", "equivalent_wavevectors": 6, "frequency_cm-1": 46, "speed_km_per_s": 6.8, "lifetime_ps": 74, "percent_of_heat": 8.1}, {"branch": 2, "at": "q = (1/11, 0, 1/3)", "equivalent_wavevectors": 6, "frequency_cm-1": 37, "speed_km_per_s": 3.5, "lifetime_ps": 240, "percent_of_heat": 7.4}, {"branch": 2, "at": "q = (1/11, 0, 0)", "equivalent_wavevectors": 6, "frequency_cm-1": 24, "speed_km_per_s": 3.5, "lifetime_ps": 190, "percent_of_heat": 5.5}, {"branch": 3, "at": "q = (0, 0, 1/3)", "equivalent_wavevectors": 2, "frequency_cm-1": 48, "speed_km_per_s": 6.0, "lifetime_ps": 120, "percent_of_heat": 4.6}, {"branch": 2, "at": "q = (0, 1/11, 1/3)", "equivalent_wavevectors": 6, "frequency_cm-1": 37, "speed_km_per_s": 3.5, "lifetime_ps": 89, "percent_of_heat": 2.7}, {"branch": 1, "at": "q = (0, 1/11, 1/3)", "equivalent_wavevectors": 6, "frequency_cm-1": 37, "speed_km_per_s": 3.5, "lifetime_ps": 84, "percent_of_heat": 2.4}, {"branch": 3, "at": "q = (1/11, 0, 1/3)", "equivalent_wavevectors": 6, "frequency_cm-1": 66, "speed_km_per_s": 6.1, "lifetime_ps": 23, "percent_of_heat": 2.1}, {"branch": 1, "at": "q = (1/11, 0, 0)", "equivalent_wavevectors": 6, "frequency_cm-1": 23, "speed_km_per_s": 3.4, "lifetime_ps": 74, "percent_of_heat": 2.1}], "heat_capacity_weighted_anharmonic_linewidth_percent_of_frequency": 1.4, "cubic_forces_at_classical_thermal_displacements_percent_of_harmonic": 14, "four_phonon_percent_of_heat_carrying_phonons_scattering": 4, "tunnelling_percent_of_conductivity": 2}, "ground_state": {"method": "r²SCAN+U", "program": "dft", "energy_above_hull_meV_per_atom": 52, "magnetic_order": "antiferromagnetic"}, "notes_on_the_results": {"notes": ["The conductivity would be 4% higher without four-phonon scattering, and unchanged in the relaxation-time approximation.", "Our own correction for the longest sound waves, which phono3py's mesh samples poorly, gives 16% of the conductivity.", "The grains' walls are taken to scatter every phonon. The conductivity in grains includes 0.25 W/(m K) of tunnelling, which was calculated again with the walls' scattering added to the modes' widths. The values by axis within one grain include tunnelling.", "By the fitted force constants, the lowest optical mode at Γ is 150 cm⁻¹, moving the atoms mostly along c, with 81% of its kinetic energy on Sn and 16% on Ni; and the lowest mode of the waves that double the cell, at q = (0, 0, 3/2), is 100 cm⁻¹, moving the atoms mostly perpendicular to c, with 79% of its kinetic energy on Sn and 17% on O. A mode can be low because its atoms are heavy, so these shares needn't show which atom is held most loosely.", "A separate calculation of its harmonic spectrum, by frozen waves, found no imaginary mode at its own wavevectors.", "The remaining notes are on the crystal's structure and ground state.", "Another structure of this formula, one built by analogy with a form of PbNiO₃, in space group R3c, lies 30 meV per atom below the crystal."]}, "run_times": {"this_property": ["Drawing of randomly displaced supercells: 3 s on 4 vCPUs (Intel Xeon).", "r²SCAN+U single point, 8 runs (100 atoms, spin-polarised): from 4 s (4 k-points) to 4 s (6 k-points) on one H100 GPU, summing to 31 s.", "r²SCAN+U single point, 47 runs (spin-polarised): from 16 s (60 atoms, 6 k-points) to 81 s (100 atoms, 4 k-points) on 16 vCPUs, summing to 28 min.", "r²SCAN+U single point, 19 runs (spin-polarised): from 37 s (60 atoms, 6 k-points) to 5.0 min (100 atoms, 2×2×2 k-mesh) on 4 vCPUs, summing to 33 min.", "PBEsol+U single point, 2 runs (20 atoms, spin-polarised): 8 s (49 k-points) and 12 s (196 k-points) on 4 vCPUs.", "PBEsol+U relaxation (20 atoms, 49 k-points, spin-polarised, 4 steps): 14 s on 4 vCPUs (AMD EPYC).", "PBEsol+U single point with band energies, 3 runs (20 atoms, 196 k-points, spin-polarised): from 16 s (bands at 18 k-points) to 34 s (bands at 47 k-points) on 4 vCPUs (Intel Xeon 6975P-C), summing to 75 s.", "PBEsol+U DFPT permittivity and Born charges with their ground state (20 atoms, 64 k-points, 256-point k-mesh for the field's response in a reduced basis, spin-polarised): 2.4 min on 32 vCPUs (AMD EPYC).", "phono3py and FourPhonon, phonon Boltzmann transport with three-phonon scattering and randomly sampled four-phonon processes, after a fit of force constants to given forces (10 atoms, 1,089 three-phonon q-points): 5.0 min on 16 vCPUs (AMD EPYC).", "Together these used 12 vCPU-hours and 31 s of an H100."]}}